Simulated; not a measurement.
{"formula": "C8H13Br2NO4", "space_group": "P2_1", "property": "effective masses", "method": {"name": "r²SCAN+rVV10 without spin–orbit coupling or phonons, as the bare bands' conductivity masses, averaged over each edge's carriers at 300 K", "program": "The DFT code and BoltzTraP2 26.3.1"}, "notes": ["A carrier's mass is the harmonic mean over directions.", "The distance to the next band is the least at one k-point, among the states within 0.1 eV of the edge.", "A density-of-states mass gives the effective density of states at 300 K, and can lie under the conductivity mass where a band isn't parabolic.", "Values are capped at 50 mₑ. A heavier mass is only rough, and the interpolation's noise can make it far too light.", "Coordinates of k are in the reciprocal axes of the conventional cell.", "The remaining notes are on the crystal's structure and ground state.", "In a crystal of molecules, the gap in r²SCAN+rVV10 was typically 35 to 45% narrower than by G₀W₀ in our tests."], "structure": {"cell": {"a": 6.125, "b": 9.231, "c": 9.805, "beta": 90.57}, "sites": [["C", "2a", 0.1283, 0.0072, 0.1944], ["C", "2a", 0.1465, 0.8585, 0.1304], ["C", "2a", 0.2084, 0.5, 0.3919], ["C", "2a", 0.2351, 0.6521, 0.4473], ["C", "2a", 0.2462, 0.7454, 0.2258], ["C", "2a", 0.2532, 0.8599, 0.9923], ["C", "2a", 0.305, 0.4955, 0.2495], ["C", "2a", 0.3072, 0.3865, 0.4859], ["H", "2a", 0.0524, 1.0047, 0.2939], ["H", "2a", 0.0475, 0.0826, 0.1253], ["H", "2a", 0.1516, 0.6673, 0.5435], ["H", "2a", 0.1726, 0.9387, 0.9262], ["H", "2a", 0.2366, 0.3919, 0.5876], ["H", "2a", 0.2462, 0.7535, 0.945], ["H", "2a", 0.2689, 0.394, 0.1977], ["H", "2a", 0.2796, 0.2786, 0.4444], ["H", "2a", 0.4106, 0.6694, 0.4637], ["H", "2a", 0.4245, 0.8912, 1.0042], ["H", "2a", 0.4231, 0.7673, 0.2368], ["H", "2a", 0.4824, 0.4069, 0.4942], ["H", "2a", 0.4829, 0.5074, 0.2608], ["O", "2a", 0.089, 0.8618, 0.6913], ["O", "2a", 0.1485, 0.7564, 0.3545], ["O", "2a", 0.1655, 0.0361, 0.5532], ["O", "2a", 0.2159, 0.6081, 0.1671], ["N", "2a", 0.037, 0.9645, 0.6195], ["Br", "2a", 0.1668, 0.3019, 0.8993], ["Br", "2a", 0.4204, 0.0919, 0.2272]], "relaxed_in": "r²SCAN+rVV10", "starting_structure": "a measured one from the Crystallography Open Database"}, "values": {"electron_mass_mₑ": 10, "electron_masses_by_direction_mₑ": {"along a": 4.4, "along b": 14, "along c": "over 50"}, "electron_density_of_states_mass_mₑ": 8.3, "effective_density_of_conduction_states_at_300_K_per_cm3": 6e+20, "conduction_bottom_at": "zone-boundary point k = (0.5, 0, −0.5)", "distance_to_the_next_conduction_band_eV": 0.0, "hole_mass_mₑ": 13, "hole_masses_by_direction_mₑ": {"at 26° from [101]": 8.7, "along b": 12, "along [10−1]": 27}, "hole_density_of_states_mass_mₑ": 9.4, "effective_density_of_valence_states_at_300_K_per_cm3": 7.2e+20, "valence_top_at": "zone-boundary point k = (0.5, 0, 0)", "distance_to_the_next_valence_band_eV": 0.0}, "ground_state": {"method": "r²SCAN+rVV10", "program": "dft", "energy_above_hull_meV_per_atom": 364, "magnetic_order": "none"}, "notes_on_the_results": {"notes": ["The conduction band comes within 0.02 eV of its bottom at the zone-boundary point k = (0.5, 0, 0) too.", "Electrons, whose edge lies at the zone-boundary point k = (0.5, 0, −0.5): 4.43 mₑ along a, 14.4 along b and 200 along c, with a harmonic mean of 10.0. Their band comes within 0.02 eV of that edge at the zone-boundary point k = (0.5, 0, 0), where the gap counts as direct. Their density-of-states mass, with all bands and valleys, is 8.34 mₑ. At the edge's own wavevector, the next band lies 0.09 eV higher. Among the states within 0.1 eV of the edge, that vertical distance falls to zero.", "The remaining notes are on the crystal's structure and ground state.", "Its volume ends 7% smaller than in the measured structure from which it began. The calculation leaves out thermal and zero-point expansion."], "on_the_method": {"known_error": "We have no test on crystals of molecules or on bands as narrow as its electrons' and holes', whose masses depend strongly on the functional, and whose real carriers often hop as small polarons."}}, "run_times": {"this_property": ["r²SCAN+rVV10 single point with band energies, 6 runs (56 atoms, 16 k-points): from 11 s (bands at 1 k-point) to 1.8 min (bands at 320 k-points) on 16 vCPUs, summing to 4.9 min.", "BoltzTraP2, band interpolation and Boltzmann transport (56 atoms, 11 bands, 268 irreducible k-points): 4 s on 4 vCPUs (AMD EPYC).", "Together these used 78 vCPU-minutes."]}}